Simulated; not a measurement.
{"formula": "MgHgS2", "space_group": "P3m1", "property": "point defect", "of": {"defect": "Li on Mg's site"}, "method": {"name": "HSE06 supercell at one k-point, with the atoms held where r²SCAN left them after a search in PBEsol, and corrected for its size", "program": "VASP 6.6.1, with our DFT code for the band gap and the permittivities, and pydefect 0.10.1 for the correction"}, "notes": ["Charges from +3 to −1 were calculated, in a supercell of 48 atoms whose images lie 10.6 Å apart. There, at one mean-value k-point, away from Γ, VASP relaxed 18 defect structures with PBEsol, and then, with r²SCAN, the best at each charge that the defect held. A relaxation stops, often at its first step in the second functional, once it is predicted to gain under 4 meV more in the first or 8 meV in the second, and that gain is counted. One that runs out of steps may have up to 50 meV left. The size correction (after Kumagai and Oba) uses a static permittivity of 10.0 to 12.1 by axis.", "This Li has no valence electron left to give once the defect's charge is −1, so at +3 the further holes are on the host's atoms. Only the nearest neighbours are listed, so longer bonds may be left out."], "caution": "The crystal's structure or ground state is in some doubt; see the notes after the results.", "structure": {"cell": {"a": 4.108, "c": 6.66}, "sites": [["Mg", "1a", 0, 0, 0], ["Hg", "1b", "1/3", "2/3", 0.4892], ["S", "1a", 0, 0, 0.6309], ["S", "1b", "1/3", "2/3", 0.105]], "relaxed_in": "r²SCAN", "starting_structure": "a calculated one from the Open Quantum Materials Database"}, "values": {"host_band_gap_eV": 1.73, "stable_charges": [3, -1], "further_charges_may_be_stable": true, "transition_levels": [{"charges": "+3/-1", "above_valence_band_eV": 0.4, "below_conduction_band_eV": 1.33}]}, "ground_state": {"method": "r²SCAN", "program": "our DFT code", "energy_above_hull_meV_per_atom": 40, "magnetic_order": "none"}, "notes_on_the_results": {"notes": ["VASP then ran HSE06 on four of the defect's structures and on the perfect cell, with the atoms held. Those are the states that were stable in r²SCAN or might become so, and the hybrid hasn't tested any other charge. The valence-band top is the perfect cell's highest level, moved by r²SCAN's step from its k-point to the true top, and the gap of 1.7 eV is HSE06's by our DFT code. These values leave out spin–orbit coupling, which narrows the ground state's gap by 0.03 eV.", "As the Fermi level rises through the gap, the defect's charge goes from +3 to −1. (+3/−1) lies 0.40 eV above the valence-band top and 1.33 eV below the conduction-band bottom. It takes more than one electron at once (negative U), and there the charge +2 lies 0.45 eV higher, +1 lies 0.07 eV higher and 0 lies 0.31 eV higher by a hydrogen-like estimate.", "Counting from the valence-band top, the study from r²SCAN's energies, in the same gap, has (+3/−1) at 0.31 eV.", "At a charge of −1, it has 4 S at 2.45 Å, where Mg had 4 S at 2.47 Å. At a charge of +3, it has 3 S at 2.36 to 2.51 Å, where Mg had 4 S at 2.47 Å (of which 1 S is now 3.24 Å away), and lies 0.8 Å off the site, and one S atom has moved 2.1 Å off its site, and two S have formed a bond of 2.09 Å.", "The remaining notes are on the crystal's structure and ground state.", "Another structure of this formula, one from Alexandria in space group Pna2_1, lies 5 meV per atom below the crystal.", "Without spin–orbit coupling, a narrow gap in r²SCAN of a compound of Sb, Te, Hg or Tl can be too wide as well as too narrow."], "on_the_method": {"known_error": "Only two deep acceptors' levels were checked, which were 0.06 and 0.13 eV deeper than measured."}}, "run_times": {"this_property": ["Our DFT code, r²SCAN single point (4 atoms, 144 k-points): 5 s on 4 vCPUs (Intel Xeon).", "Our DFT code, HSE06 single point (4 atoms, 196 k-points): 22 s on 16 vCPUs (Intel Xeon).", "Our DFT code, r²SCAN single point with band energies (4 atoms, 240 k-points, bands at 4 k-points): 5 s on 4 vCPUs (Intel Xeon).", "Our DFT code, r²SCAN DFPT Γ-point phonons, permittivity and Born charges with their ground state (4 atoms, 288 k-points, 1,125-point k-mesh for the density and further k-points of its own for the field's response): 25 s on 16 vCPUs (AMD EPYC).", "pydefect, finite-size charge corrections, 23 runs: 2 to 4 s each on 4 vCPUs, summing to 52 s.", "Its runs, timed or not, include those on the perfect crystal, and the semilocal search for the defect's structures."]}}